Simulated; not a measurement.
{"material": "amorphous Si₇₄Mg₁₉B₇ oxide", "family": "silicate glasses and oxynitrides", "design": {"base": "Si", "second": "Mg", "second_percent": 19, "third": "B", "third_percent": 7, "fourth": null, "fourth_percent": 0, "nitrogen": 0}, "nominal_atomic_percent": {"B": 2.52, "Mg": 6.85, "O": 63.96, "Si": 26.67}, "method": "One cell of this glass, which learned potentials quenched from the melt and DFT then relaxed. One cell's values scatter about the glass's. Springs kept the hot anions from pairing. So fast a quench leaves more disorder than a real glass has, and the composition may really crystallise or unmix. VASP then calculated the cells in r²SCAN+rVV10 at one k-point, without spin. A cell counts as relaxed if no force is over 0.15 eV/Å. A learned potential proposes how the ions follow a strain or a field, and directions in which it slides are pinned. That can leave one cell's modulus a fifth too high. The moduli are Voigt's averages, an upper bound. Neighbours are counted within 1.32 times the cation's usual distance to its three nearest anions, and their means are over the cations. The mean bond length averages each kind of bond's median. The formation energy is from the elements' crystals and molecules, whose runs had their own cutoff and k-meshes, with no correction. The electrons' responses are plain r²SCAN's. The spectrum is of independent electrons on a finer mesh, with the empty bands raised by HSE06's shift. Tauc's line is fitted where α is 30,000 to 200,000 per cm, and no gap is given where it ends well below the cells' lowest transitions. The index is at 633 nm, from ε∞ in a finite field, with that spectrum's dispersion.", "check_against_measurements": {"summary": "Against measurements on dense films and bulk glasses of oxides and oxynitrides, this method's mean error, and its root-mean-square error in a change, were: density 1% low and 5% (45 cases); Young's modulus 18% low and 21% (29 cases); index 1% high and 3% (34 cases); dielectric constant κ 3% low and 37% (76 cases); Tauc gap 13% low and 23% (31 cases, and 1 with no value). Over amorphous materials of all sorts, they were 1% high and 2% for 50 bond lengths, and 1% high and 13% for 53 coordination numbers. No formation energy or thermal conductivity was compared.", "properties": {"density": {"bar": "met", "least_change_taken_as_resolved": "12%"}, "Young's modulus": {"bar": "missed, with an error in a change of 21% (23% among films), against a bar of 11% and 64% for predicting no change", "least_change_taken_as_resolved": "26%"}, "refractive index": {"bar": "missed, with an error in a change of 4.1% among films, against a bar of 3.5% and 19% for predicting no change", "least_change_taken_as_resolved": "7%"}, "dielectric constant κ": {"bar": "missed, with an error in a change of 37% (45% among films), against a bar of 15% and 90% for predicting no change", "least_change_taken_as_resolved": "57%"}, "Tauc gap": {"bar": "missed, with an error in a change of 23%, against a bar of 9% and 39% for predicting no change", "least_change_taken_as_resolved": "26%"}, "mean bond length": {"bar": "missed, with an error in a change of 2.7% among films, against a bar of 2% and 22% for predicting no change", "least_change_taken_as_resolved": "4%"}, "mean coordination number": {"bar": "missed, with an error in a change of 13% (15% among films), against a bar of 10% and 69% for predicting no change", "least_change_taken_as_resolved": "17%"}}}, "atoms_in_the_cell": {"B": 2, "Mg": 7, "O": 64, "Si": 27}, "density_g_per_cm3": 2.453, "youngs_modulus_gpa": 83.123, "mean_coordination": 4.139, "mean_bond_length_angstrom": 1.709, "formation_energy_ev_per_atom": -2.932, "bulk_modulus_gpa": 49.154, "shear_modulus_gpa": 34.118, "failures": [], "structure_from_the_learned_potential": {"cubic_cell_side_angstrom": 11.032, "positions_angstrom": {"B": [[6.007, 6.061, 1.552], [4.226, 6.915, 0.202]], "Mg": [[6.438, 0.97, 7.939], [7.348, 8.085, 10.805], [3.511, 4.327, 0.292], [10.601, 1.012, 4.155], [3.8, 1.392, 1.654], [5.366, 8.956, 8.946], [8.37, 2.086, 5.976]], "O": [[7.006, 5.289, 9.278], [11.002, 0.08, 0.347], [2.444, 10.386, 6.878], [5.497, 6.231, 7.469], [6.356, 1.003, 0.832], [4.147, 8.402, 6.917], [7.103, 8.09, 8.72], [6.399, 1.515, 5.931], [9.717, 5.331, 5.12], [8.448, 0.91, 7.651], [4.979, 10.575, 7.921], [2.864, 6.544, 10.987], [2.969, 6.028, 7.23], [4.586, 2.799, 0.581], [6.107, 9.667, 10.555], [2.732, 3.404, 7.735], [9.319, 0.348, 2.531], [8.866, 3.482, 9.594], [8.186, 6.903, 6.567], [0.831, 3.912, 5.985], [4.849, 5.738, 0.794], [4.98, 7.163, 9.898], [4.338, 8.037, 1.04], [6.974, 5.07, 5.085], [9.624, 5.783, 8.801], [9.604, 8.321, 8.38], [2.735, 2.667, 2.974], [4.582, 4.032, 4.465], [1.769, 3.95, 1.006], [9.327, 7.325, 10.859], [2.375, 1.092, 0.462], [4.808, 1.512, 3.747], [4.659, 6.512, 5.075], [7.064, 3.448, 0.493], [9.234, 4.763, 0.896], [0.986, 1.533, 7.129], [10.732, 10.39, 7.266], [5.919, 5.677, 2.866], [8.172, 9.523, 6.702], [4.7, 10.51, 5.327], [2.288, 9.558, 0.257], [2.909, 2.237, 5.504], [1.426, 10.925, 9.221], [8.31, 4.269, 7.102], [9.325, 2.095, 0.612], [9.249, 0.361, 5.31], [4.528, 10.461, 1.591], [4.27, 4.791, 9.26], [1.66, 5.021, 9.416], [9.675, 6.84, 2.497], [1.071, 10.869, 4.032], [0.667, 7.373, 9.533], [6.919, 10.98, 3.853], [0.373, 6.102, 0.654], [7.323, 9.775, 1.673], [7.008, 6.724, 1.037], [0.348, 8.217, 4.302], [6.074, 2.081, 9.417], [8.822, 9.02, 3.655], [0.025, 9.145, 2.169], [9.812, 2.775, 4.769], [2.631, 9.063, 2.852], [0.578, 4.247, 3.433], [0.258, 1.963, 2.308]], "Si": [[1.139, 11.021, 7.643], [3.767, 2.676, 4.232], [1.822, 2.776, 6.574], [10.161, 8.22, 3.186], [10.269, 1.068, 1.367], [1.402, 6.257, 10.468], [2.874, 4.854, 8.362], [5.544, 5.333, 4.353], [1.136, 9.431, 3.406], [9.84, 6.237, 1.022], [8.12, 10.321, 3.002], [5.983, 2.346, 10.965], [8.626, 3.455, 0.17], [3.371, 9.248, 1.427], [4.023, 10.057, 6.73], [4.26, 6.816, 6.603], [8.305, 5.448, 5.909], [10.108, 7.216, 9.383], [6.058, 10.471, 0.88], [1.301, 3.272, 2.324], [9.211, 10.797, 6.79], [8.418, 4.706, 8.685], [1.536, 10.975, 10.845], [8.201, 8.182, 7.567], [10.732, 4.082, 4.8], [5.522, 5.861, 9.041], [5.759, 0.597, 4.775]]}}, "structure_relaxed_by_dft": {"cubic_cell_side_angstrom": 11.014, "positions_angstrom": {"B": [[6.029, 6.042, 1.541], [4.238, 6.896, 0.196]], "Mg": [[6.416, 0.984, 7.926], [7.341, 8.083, 10.778], [3.501, 4.333, 0.3], [10.585, 1.02, 4.157], [3.805, 1.389, 1.659], [5.35, 8.945, 8.934], [8.337, 2.091, 5.953]], "O": [[7.004, 5.269, 9.265], [10.982, 0.068, 0.354], [2.431, 10.361, 6.871], [5.499, 6.22, 7.45], [6.342, 1.009, 0.836], [4.147, 8.388, 6.916], [7.09, 8.074, 8.71], [6.366, 1.52, 5.915], [9.708, 5.339, 5.106], [8.42, 0.927, 7.63], [4.968, 10.568, 7.91], [2.872, 6.51, 10.973], [2.971, 6.01, 7.208], [4.572, 2.803, 0.59], [6.094, 9.656, 10.536], [2.726, 3.388, 7.727], [9.304, 0.339, 2.54], [8.866, 3.466, 9.582], [8.165, 6.9, 6.544], [0.837, 3.91, 5.965], [4.87, 5.715, 0.78], [4.974, 7.154, 9.877], [4.336, 8.016, 1.043], [6.965, 5.04, 5.08], [9.623, 5.773, 8.784], [9.593, 8.31, 8.354], [2.725, 2.68, 2.959], [4.572, 4.029, 4.458], [1.748, 3.941, 0.977], [9.317, 7.323, 10.836], [2.372, 1.079, 0.481], [4.789, 1.508, 3.722], [4.666, 6.515, 5.051], [7.058, 3.449, 0.507], [9.239, 4.753, 0.893], [0.974, 1.529, 7.117], [10.699, 10.373, 7.245], [5.933, 5.661, 2.855], [8.136, 9.518, 6.693], [4.677, 10.489, 5.311], [2.283, 9.532, 0.264], [2.905, 2.226, 5.491], [1.415, 10.906, 9.209], [8.31, 4.263, 7.089], [9.306, 2.084, 0.623], [9.212, 0.358, 5.283], [4.523, 10.441, 1.597], [4.267, 4.781, 9.242], [1.649, 5.018, 9.392], [9.665, 6.823, 2.507], [1.073, 10.857, 4.046], [0.681, 7.376, 9.516], [6.892, 10.957, 3.847], [0.379, 6.114, 0.664], [7.316, 9.758, 1.677], [7.029, 6.714, 1.023], [0.349, 8.201, 4.321], [6.064, 2.101, 9.404], [8.8, 8.993, 3.67], [0.02, 9.133, 2.184], [9.797, 2.775, 4.766], [2.625, 9.036, 2.859], [0.565, 4.249, 3.41], [0.257, 1.951, 2.317]], "Si": [[1.123, 10.998, 7.63], [3.753, 2.678, 4.217], [1.816, 2.767, 6.562], [10.144, 8.198, 3.204], [10.251, 1.058, 1.374], [1.404, 6.25, 10.453], [2.868, 4.842, 8.347], [5.544, 5.326, 4.338], [1.136, 9.416, 3.423], [9.822, 6.237, 1.022], [8.107, 10.298, 3.017], [5.971, 2.356, 10.955], [8.619, 3.448, 0.174], [3.37, 9.225, 1.435], [4.01, 10.04, 6.722], [4.261, 6.805, 6.583], [8.293, 5.442, 5.897], [10.104, 7.21, 9.36], [6.052, 10.456, 0.885], [1.289, 3.269, 2.306], [9.18, 10.788, 6.772], [8.418, 4.692, 8.673], [1.532, 10.95, 10.831], [8.183, 8.173, 7.55], [10.716, 4.086, 4.786], [5.523, 5.848, 9.023], [5.733, 0.596, 4.761]]}}, "run_times": ["melt and quench on the learned potential PET-MAD-S 1.6 (with VASP's single points, to correct its pressure), 6 runs (97 to 100 atoms): 5,205 to 7,462 s each on 4 vCPUs (AMD EPYC).", "r²SCAN+rVV10 relaxation in VASP, 6 runs (97 to 100 atoms): 252 to 436 s each on 16 vCPUs (AMD EPYC, Intel Xeon).", "r²SCAN response to a field in VASP, 4 runs (100 atoms): 1,079 to 1,565 s each on 16 vCPUs (AMD EPYC, Intel Xeon).", "r²SCAN response to a field in VASP (again, by damped steps, as the Born charges had missed their sum rule) (100 atoms): 1,657 s on 16 vCPUs (AMD EPYC).", "r²SCAN+rVV10 force constants in VASP, 4 runs (100 atoms): 484 to 626 s each on 16 vCPUs (AMD EPYC).", "r²SCAN+rVV10 elastic constants in VASP, 6 runs (97 to 100 atoms): 598 to 1,862 s each on 16 vCPUs (AMD EPYC, Intel Xeon).", "HSE06 levels in VASP, 4 runs (100 atoms): 139 to 189 s each on 16 vCPUs (AMD EPYC, Intel Xeon).", "r²SCAN optical spectrum in VASP, 4 runs (100 atoms): 444 to 626 s each on 16 vCPUs (AMD EPYC, Intel Xeon)."]}